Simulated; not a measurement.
{"formula": "Mg14CoAlO16", "space_group": "P4/mmm", "property": "relaxed structure and formation energy", "method": {"name": "r²SCAN+U (U = 2.3 eV on Co)", "program": "dft", "known_error": "On oxides and halides with a U in our tests, it missed measured formation enthalpies by 0.03 eV per atom and volumes by 1% on average. Its competing phases and elements may have used any of our builds. Put on one zero, their energies agreed within 0.13 meV per atom in nine of ten, but about one magnetic run in fifty ended in another state."}, "notes": ["A learned potential took the relaxation's first steps, and DFT finished it. No distortion of lower symmetry was looked for, except any that an order of spins or orbitals brings, so the crystal may be unstable against one.", "The hull is built from a list of measured and predicted phases of these elements, in the same method. Most of those were relaxed by a learned potential and then loosely by DFT, which in a few left the potential's cell as it was.", "The energies of the metals with a U, and of O₂, F₂ and Cl₂, each have a shift that is fitted to measured formation enthalpies.", "A label such as Mg1 counts that element's sites, in the structure's order.", "The formation energy is relative to hcp Mg, Co's fitted energy, fcc Al and O₂'s fitted energy.", "Our list of phases has no other structure of this formula, so none was compared.", "The relaxed crystal is itself among the listed phases, one from the Materials Project.", "In our tests on oxides, the gap in r²SCAN with a U missed measured ones by 0.5 eV on average, and was about as often too wide as too narrow.", "r²SCAN+U can choose the wrong magnetic order, or give one to a crystal that really has none."], "caution": "Some of these results are doubtful; see the notes after them.", "values": {"formation_energy_eV_per_atom": -2.901, "energy_above_hull_meV_per_atom": 75, "band_gap_eV": 1.47, "density_g_per_cm3": 3.82, "volume_Å3_per_atom": 9.27, "magnetic_order": "antiferromagnetic", "kind_of_order_is_decided_in_this_method": true, "net_moment_μB_per_formula_unit": 0.0, "dimensions_of_bonding": 3, "is_polar": false, "nearest_neighbours_Å": {"Al–O": 1.93, "Mg–O": 1.96, "Co–O": 2.1}, "neighbours": {"Mg1, Mg2, Mg3 and Mg4": "6 O at 1.96 to 2.28 Å [MgO₆ octahedron, uneven bonds, angles 78 to 101°]", "Co": "6 O (2 at 2.10 and 4 at 2.25 Å) [CoO₆ octahedron]", "Al": "6 O (4 at 1.93 and 2 at 2.10 Å) [AlO₆ octahedron]", "O1": "4 Mg at 2.05 Å and 2 Co at 2.10 Å", "O2": "2 Al at 2.10 Å and 4 Mg at 2.12 Å", "O3 and O4": "6 Mg at 2.08 to 2.15 Å", "O5": "5 Mg (1 at 1.96, 2 at 2.06 and 2 at 2.11 Å) and 1 Co at 2.25 Å", "O6": "1 Al at 1.93 Å and 5 Mg (2 at 2.11, 2 at 2.16 and 1 at 2.28 Å)"}, "shortest_distances_of_other_pairs_Å": {"Mg–Mg": 2.9, "Mg–Co": 2.91, "Mg–Al": 2.98}, "lowest_mixture_of_other_formulas": [{"formula": "MgO", "space_group": "Fm-3m", "share_of_atoms": 0.875, "formation_energy_eV_per_atom": -3.047, "structure_is_from": "the Materials Project"}, {"formula": "CoAl2O4", "space_group": "Fd-3m", "share_of_atoms": 0.109, "formation_energy_eV_per_atom": -2.834, "structure_is_from": "the Materials Project"}, {"formula": "Co", "share_of_atoms": 0.016}], "energy_above_that_mixture_meV_per_atom": 75}, "structure": {"cell": {"a": 8.41, "c": 4.195}, "sites": [["Mg", "2e", 0, 0.5, 0.5], ["Mg", "4k", 0.2445, 0.2445, 0.5], ["Mg", "4l", 0.2441, 0, 0], ["Mg", "4n", 0.2478, 0.5, 0], ["Co", "1b", 0, 0, 0.5], ["Al", "1d", 0.5, 0.5, 0.5], ["O", "1a", 0, 0, 0], ["O", "1c", 0.5, 0.5, 0], ["O", "2f", 0, 0.5, 0], ["O", "4j", 0.2511, 0.2511, 0], ["O", "4m", 0.267, 0, 0.5], ["O", "4o", 0.2711, 0.5, 0.5]], "relaxed_in": "r²SCAN+U (U = 2.3 eV on Co)", "before_relaxation": {"source": "a calculated one from the Materials Project", "space_group": "P4/mmm", "cell": {"a": 8.509, "c": 4.243}, "sites": [["Mg", "2e", 0, 0.5, 0.5], ["Mg", "4k", 0.2442, 0.2442, 0.5], ["Mg", "4l", 0.2436, 0, 0], ["Mg", "4n", 0.248, 0.5, 0], ["Co", "1b", 0, 0, 0.5], ["Al", "1d", 0.5, 0.5, 0.5], ["O", "1a", 0, 0, 0], ["O", "1c", 0.5, 0.5, 0], ["O", "2f", 0, 0.5, 0], ["O", "4j", 0.251, 0.251, 0], ["O", "4m", 0.2671, 0, 0.5], ["O", "4o", 0.2715, 0.5, 0.5]]}}, "notes_on_the_results": {"notes": ["Through its 6 O, each Mg shares edges with 10 to 12 Mg, 0 to 2 Co and 0 to 2 Al, and corners with 2 to 6 Mg (Mg–O–Mg 168 to 180°), 0 to 2 Co and 0 to 2 Al. Through its 6 O, Co shares edges with 12 Mg, and corners with 4 Mg and 2 Co (Co–O–Co 180°). Through its 6 O, Al shares edges with 12 Mg, and corners with 4 Mg and 2 Al (Al–O–Al 180°).", "The lowest calculated mixture of competing phases rests on the fitted energy of Co, with which that metal's compounds are usually off by 0.1 eV for each of its atoms, and seldom by over 0.3. Alloys and other metal-rich compounds of Co are left out in r²SCAN+U, and one of them might lower the mixture.", "Occupations of the d shells' natural orbitals, out of 1 for each spin, with U = 2.3 eV on Co: Co, majority 1.00, 0.99, 0.98 × 3 and minority 0.97 × 3, 0.07, 0.05.", "Whether the band gap is direct is left open, since the calculated cell, of 64 atoms, is nearly 32 copies of a smaller one, whose bands it folds together."]}, "run_times": {"relaxation_and_ground_state": ["The learned potential PET-OMat, first guess at the structure, which DFT may not use (32 atoms): 7 s on 4 vCPUs (Intel Xeon).", "r²SCAN+U single point, 5 runs (32 atoms): from 20 s (32 k-points, light settings) to 41 s (32 k-points, spin-polarised) on 4 vCPUs (Intel Xeon), summing to 2.8 min.", "r²SCAN+U single point, 8 runs (spin-polarised): from 10 s (32 atoms, 192 k-points) to 62 s (64 atoms, 96 k-points) on 16 vCPUs, summing to 2.8 min.", "r²SCAN+U relaxation (32 atoms, 32 k-points, spin-polarised, 5 steps): 15 s on 16 vCPUs (Intel Xeon).", "r²SCAN+U single point with band energies, 2 runs (64 atoms, 96 k-points, spin-polarised): 27 s (bands at 25 k-points) and 69 s (bands at 6 k-points) on 16 vCPUs.", "Together these used 86 vCPU-minutes."]}}